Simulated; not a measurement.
{"property": "capture of carriers at a defect's level", "host": "diamond", "formula": "C", "space_group": "Fd-3m", "defect": "B on a site of C next to B on a site of C", "symbol": "B_C–B_C", "level": "(-1/-2)", "series": ["Capture at the levels of B_C–B_C in diamond", "Capture at the (-1/-2) level of B_C in diamond, alone and with a neighbouring defect"], "method": "Every value is calculated by DFT, and not measured, in our plane-wave PAW DFT code. Each is under its method's name: the screened hybrid HSE06; DD-r²SCAN, which is r²SCAN with a share of 1/ε∞ = 0.173 of unscreened exact exchange; the middle-range hybrid HISS; or plain r²SCAN, whose gap is too narrow. The cell has 216 sites, on r²SCAN's lattice, with a shifted 2×2×2 k-mesh and smooth cutoffs centred on 390 eV (HSE06, DD-r²SCAN, HISS and r²SCAN). Each charge's start came from a search of many sites, shapes and spins in r²SCAN and HSE06, on an earlier build. HSE06 relaxed those starts. To find two states that a downhill path joins, one charge's structure is then given the other charge and relaxed. Each method relaxed both states at those spins, and followed each along the line through the minima, with closed shells kept unpolarised. Lower electronic states were searched for at both minima's structures, and not at the other points. The points take a looser SCF tolerance than the default, which moved a test's energy by under 0.2 meV. Where the carrier leaves its orbital on the defect, the difference of the two curves is extended as a straight line. Levels have Kumagai and Oba's correction (Phys. Rev. B 89, 195205), and count from that method's own band edges. Cross-sections follow Alkauskas, Yan and Van de Walle (Phys. Rev. B 90, 075202), on each method's anharmonic curves. All take HSE06's electron–phonon coupling with the bands within 26 meV of the edge, uncorrected for the cell's charge, and a point charge's Sommerfeld factor at HSE06's harmonic mean mass. That analysis is by our own code. There is no spin–orbit coupling, dispersion term, vibrational entropy or narrowing of the gap by vibrations.", "lab_check": {"result": "This kind missed most of the marks that were set before it was compared with measurements. Only its levels passed. The figures are HSE06's, mostly for Si, Ge and GaN, and no gate oxide or silicon nitride was checked.", "levels": "Passed in HSE06 and DD-r²SCAN, and missed in the other two. 55 of 57 were found, and missed by 0.13 eV on average (10% of the gap), and by up to 0.67. DD-r²SCAN's missed by 0.13, HISS's by 0.18 and r²SCAN's by 0.28. Differences within a host missed by 0.14 eV, which is 90% of their mean size, though those over 0.2 eV had the right sign in 93% of pairs. The only three in oxides (Ga₂O₃ and ZnO) were all about 0.4 eV too shallow (34 to 71% of their depth). HSE06's gaps of GaN and AlN are 8% too narrow, and the other hybrids' 5 to 16% too wide. Oxides' gaps may be further off.", "relaxation_energies": "Missed. 20 were too large by 0.17 eV on average (53% of the measured mean), as an offset and not a factor, and the other hybrids' were larger still. In GaN about 0.07 eV of that comes from how the measured ones are defined. Changes within a host were good to 28%, and those over 0.1 eV had the right sign in 96% of pairs. Ten phonon energies were 37% too low, largely as they leave out the ions beyond the cell.", "light": "Missed. All 16 energies were too low, by 0.45 eV on average (17%; DD-r²SCAN's missed by 12% and HISS's by 11%) and by up to 1.3 in ZnO, though changes over 0.2 eV within a host all had the right sign. Ten widths in GaN were within 11% on average, but their order was unreliable.", "cross_sections": "Missed badly. 30 of 44 got a value. The 16 that release under three times their relaxation energy were off by a median factor of 10, and by up to 10⁵. The other 14 were off by a median factor of about 6,000, and by up to 10¹⁰ or more, nearly all too low, as were all 7 at attractive centres.", "barriers": "Missed. The cross-sections' own had a value for only 11, which missed by 0.02 eV on average, or as much as their size. Of the 16 classical barriers on the curves, 8 were under 0.1 eV, and the rest were 0.12 to 2.3 eV. So a high barrier or a small cross-section here doesn't show that the real capture is slow."}, "known_error": "A random sample, of 69 levels of 25 defects, was repeated in HSE06 in a cell about twice as large, at one k-point. In gaps over 2 eV the levels moved by 0.3% of the gap on average, the relaxation energies by 1.5% of their mean and the barriers by 5% of theirs. In narrower gaps those were 1.3%, 7% and 27%, the last mostly in a few cases. Cross-sections typically moved under twofold, but at worst by over 10⁵ (in Ge). By the later, fuller set of those repeats, about one in nine distances between the minima, and one in seven Huang–Rhys factors, moved by 10% or more. Searching 26 crossings in all coordinates changed their barriers by about 20% of their mean, and lowered 5 by over 0.1 eV. In a small cell, VASP's HSE06 repeated 172 sums of the two relaxation energies to 0.3% of their mean in the wider gaps, and to 0.5% in the narrower. In one more it ended in another electronic state, and was 55% higher. A barrier that rests on an extended curve is rough. Searching 61 defects again, with three times the random moves, found a lower state at 7 of their 183 stable charges (4%).", "definitions": "Q is the mass-weighted distance along the straight line from the higher charge's minimum (x = 0) to the lower's (x = 1). A charge's relaxation energy is its energy at the other's structure above its own minimum. Its phonon energy is from the cell's curvature along Q about that minimum, and its Huang–Rhys factor counts the phonons in its relaxation. A barrier on the curves is the least classical energy at which the two states meet, with the carrier at its band's edge. Tunnelling or a crossing off the line can make a real activation energy far lower, and a repulsive centre's field adds to it. Marcus's is (released − λ)²/4λ, for the mean relaxation energy λ, where the two are within twofold. A capture is inverted if it releases more than the final charge's relaxation energy. Light's energies are vertical ones, between the level and that band's edge. They're given where they lie in the gap and both charges keep the carrier on the defect, and don't show that it glows. A width is at half height, for a Gaussian. It takes one vibration along the line for all those in the cell, and so is narrower than they would give wherever soft and stiff ones both take part. A cross-section is for direct capture by many phonons alone, into one final structure, and is the coefficient over √(3kT/m), with the density-of-states mass. It leaves out capture through excited or hydrogen-like states, other vibrations, Auger capture and light, so a real one can be far larger. The carrier is taken to be in its band, though many oxides trap holes by themselves. A host's atom between the sites, with an empty site beside it, has sometimes just swung aside by about 1 Å, with its bonds whole. A small v is a vacancy.", "notes_with_values_in_HSE06_unless_they_name_another_method": ["Some of these results are doubtful; see the notes after them."], "band_gap_eV": {"HSE06": 5.29, "DD-r²SCAN": 5.59, "HISS": 6.02, "r²SCAN": 4.36}, "level_above_valence_band_eV": {"HSE06": 2.74, "DD-r²SCAN": 2.9, "HISS": 3.14, "r²SCAN": 2.27}, "distance_between_the_minima_u½Å": {"HSE06": 0.45, "DD-r²SCAN": 0.46, "HISS": 0.47, "r²SCAN": 0.44}, "longest_move_of_an_atom_Å": {"HSE06": 0.08, "DD-r²SCAN": 0.08, "HISS": 0.09, "r²SCAN": 0.08}, "states": [{"charge": -1, "net_spin_μB": 1, "structure_in_HSE06": "One B lies on a 4-fold site of C, with 3 C at 1.56 Å and 1 B at 1.78 Å. One B lies on a 4-fold site of C, with 3 C at 1.56 Å and 1 B at 1.78 Å. Those two atoms are 1.78 Å apart.", "relaxation_energy_eV": {"HSE06": 0.41, "DD-r²SCAN": 0.43, "HISS": 0.47, "r²SCAN": 0.38}, "phonon_energy_meV": {"HSE06": 123, "DD-r²SCAN": 124, "HISS": 126, "r²SCAN": 122}, "Huang_Rhys_factor": {"HSE06": 3.3, "DD-r²SCAN": 3.5, "HISS": 3.7, "r²SCAN": 3.1}}, {"charge": -2, "net_spin_μB": 0, "structure_in_HSE06": "One B lies on a 4-fold site of C, with 3 C at 1.57 Å and 1 B at 1.62 Å. One B lies on a 4-fold site of C, with 3 C at 1.57 Å and 1 B at 1.62 Å. Those two atoms are 1.62 Å apart.", "relaxation_energy_eV": {"HSE06": 0.45, "DD-r²SCAN": 0.48, "HISS": 0.51, "r²SCAN": 0.42}, "phonon_energy_meV": {"HSE06": 145, "DD-r²SCAN": 147, "HISS": 150, "r²SCAN": 144}, "Huang_Rhys_factor": {"HSE06": 3.1, "DD-r²SCAN": 3.2, "HISS": 3.4, "r²SCAN": 2.9}}], "electron_capture": {"reaction": "B_C–B_C(-1) + e⁻ → B_C–B_C(-2)", "centre": "repulsive", "energy_released_eV": {"HSE06": 2.56, "DD-r²SCAN": 2.69, "HISS": 2.88, "r²SCAN": 2.08}, "barrier_on_the_curves_eV": {"HSE06": "over 2.5", "DD-r²SCAN": "over 2.5", "HISS": "over 2.5"}, "Marcus's_barrier_eV": {"HSE06": "over 2.5", "DD-r²SCAN": "over 2.5", "HISS": "over 2.5", "r²SCAN": 1.78}, "emitted_light_eV": {"HSE06": 2.11, "DD-r²SCAN": 2.21, "HISS": 2.37, "r²SCAN": 1.66}, "its_width_at_0_K_eV": {"HSE06": 0.57, "DD-r²SCAN": 0.59, "HISS": 0.62, "r²SCAN": 0.56}, "absorbed_light_that_frees_the_carrier_eV": {"HSE06": 2.97, "DD-r²SCAN": 3.12, "HISS": 3.35, "r²SCAN": 2.46}, "doubts_on_the_cross_section": "In HSE06 the capture releases over three times its relaxation energy, where one vibration gives far too little, and other routes usually take over.", "direct_multiphonon_cross_section_at_300_K_cm²": {"HSE06": "under 1e-24", "DD-r²SCAN": "under 1e-24", "HISS": "under 1e-24", "r²SCAN": "under 1e-24"}, "in_HSE06": {"coupling_eV_per_u½Å": 0.011, "coupling_taken_at": "B_C–B_C(-2)", "Sommerfeld_factor_at_300_K": 0.00065}}, "hole_capture": {"reaction": "B_C–B_C(-2) + h⁺ → B_C–B_C(-1)", "centre": "attractive", "energy_released_eV": {"HSE06": 2.74, "DD-r²SCAN": 2.9, "HISS": 3.14, "r²SCAN": 2.27}, "barrier_rests_on_an_extended_curve_in": "HSE06, DD-r²SCAN, HISS and r²SCAN", "barrier_on_the_curves_eV": {"HSE06": "over 2.5", "DD-r²SCAN": "over 2.5", "HISS": "over 2.5", "r²SCAN": "over 2.5"}, "Marcus's_barrier_eV": {"HSE06": "over 2.5", "DD-r²SCAN": "over 2.5", "HISS": "over 2.5", "r²SCAN": 2.2}, "emitted_light_eV": {"HSE06": 2.33, "DD-r²SCAN": 2.47, "HISS": 2.67, "r²SCAN": 1.9}, "its_width_at_0_K_eV": {"HSE06": 0.54, "DD-r²SCAN": 0.56, "HISS": 0.59, "r²SCAN": 0.51}, "absorbed_light_that_frees_the_carrier_eV": {"HSE06": 3.18, "DD-r²SCAN": 3.37, "HISS": 3.65, "r²SCAN": 2.7}, "doubts_on_the_cross_section": "In HSE06 the capture releases over three times its relaxation energy, where one vibration gives far too little, and other routes usually take over. An attractive centre often captures much faster through its hydrogen-like states.", "direct_multiphonon_cross_section_at_300_K_cm²": {"HSE06": 6.9e-22, "DD-r²SCAN": 2.5e-22, "HISS": 4.2e-23, "r²SCAN": 5.9e-20}, "its_range_among_the_hybrids_in_decades": 1.2, "in_HSE06": {"coupling_eV_per_u½Å": 0.18, "coupling_taken_at": "B_C–B_C(-1)", "Sommerfeld_factor_at_300_K": 32.0, "coefficient_at_300_K_cm³_per_s": 1e-14, "cross_section_cm²": {"150 K": 1.3e-21, "450 K": 5.7e-22}, "its_activation_energy_near_300_K_eV": -0.02}}, "agreement_between_methods": {"the_level_lies": {"in the gap's upper half": "HSE06, DD-r²SCAN, HISS and r²SCAN"}, "the_lower_barrier_on_the_curves_is": {"neither, within 0.05 eV or both too high": "HSE06, DD-r²SCAN and HISS", "the electron's": "r²SCAN"}, "the_electron's_capture_is": {"inverted": "HSE06, DD-r²SCAN, HISS and r²SCAN"}, "the_hole's_capture_is": {"inverted": "HSE06, DD-r²SCAN, HISS and r²SCAN"}, "range_of_λ_among_the_hybrids_as_percent_of_its_mean": 14}, "atoms_in_HSE06": {"orbital_that_takes_the_carrier": "By Löwdin's projections at x = 0.5 and one k-point, which can make like atoms differ, it has 31% on B2 (mostly p) and 31% on B1 (mostly p), and 2% on the half of the atoms that is furthest from the defect.", "bonds_and_near_distances_that_change_most_Å_from_-1_to_-2": ["B1–B2 1.775 → 1.617", "C9–C2 1.542 → 1.523", "C11–C4 1.542 → 1.523", "C7–C6 1.542 → 1.523", "C10–C3 1.542 → 1.523", "C1–C8 1.542 → 1.523"], "columns": "atom | place at x = 0, in Å from the defect's middle | move to x = 1, in Å | moments at x = 0 and 1, in μB", "nearest_atoms": ["B1 | 0.51 0.51 0.51 | -0.05 -0.05 -0.05 | 0.25 0.00", "B2 | -0.51 -0.51 -0.51 | 0.05 0.05 0.05 | 0.25 0.00", "C1 | 1.36 1.36 -0.48 | 0.01 0.01 0.02 | 0.04 0.00", "C2 | 0.48 -1.36 -1.36 | -0.02 -0.01 -0.01 | 0.04 0.00", "C3 | 1.36 -0.48 1.36 | 0.01 0.02 0.01 | 0.04 0.00", "C4 | -1.36 -1.36 0.48 | -0.01 -0.01 -0.02 | 0.04 0.00", "C5 | -0.48 1.36 1.36 | 0.02 0.01 0.01 | 0.04 0.00", "C6 | -1.36 0.48 -1.36 | -0.01 -0.02 -0.01 | 0.04 0.00", "C7 | -2.23 -0.44 -2.23 | 0.00 0.00 0.00 | 0.03 0.00", "C8 | 2.23 2.23 0.44 | 0.00 0.00 0.00 | 0.03 0.00", "C9 | -0.44 -2.23 -2.23 | 0.00 0.00 0.00 | 0.03 0.00", "C10 | 2.23 0.44 2.23 | 0.00 0.00 0.00 | 0.03 0.00", "C11 | -2.23 -2.23 -0.44 | 0.00 0.00 0.00 | 0.03 0.00"]}, "curves_in_HSE06": {"columns": "x | Q in u½Å | the cell's energy in eV above its own minimum, of B_C–B_C(-1) | of B_C–B_C(-2). Brackets mark a point that the curve leaves out, as one charge's electrons are changing their state there or before it, and a dash one that wasn't obtained.", "points": ["-3.02 | -1.36 | 2.571 | 5.121", "-2.13 | -0.96 | 1.373 | 3.412", "-1.33 | -0.60 | 0.575 | 2.071", "-0.61 | -0.27 | 0.127 | 1.070", "0.00 | 0.00 | 0.000 | 0.447", "0.25 | 0.11 | 0.023 | 0.260", "0.50 | 0.23 | 0.096 | 0.119", "0.75 | 0.34 | 0.223 | 0.031", "1.00 | 0.45 | 0.407 | 0.000", "1.54 | 0.69 | 1.021 | 0.160", "2.03 | 0.91 | 1.883 | 0.629", "2.49 | 1.12 | (2.790) | 1.432", "2.94 | 1.33 | – | 2.638"]}, "host_crystal": {"primitive_cell_Å": ["0.0000 1.7799 -1.7799", "-1.7799 -1.7799 0.0000", "0.0000 1.7799 1.7799"], "supercell_matrix": [[-3, 0, 3], [-3, 0, -3], [-3, -6, -3]], "nearest_image_Å": 10.7, "means_over_directions_in_r²SCAN": {"optical_permittivity": 5.78, "static_permittivity": 5.78}, "masses_of_one_band_and_valley_in_HSE06": {"electron": {"density_of_states": 0.48, "harmonic_mean": 0.37}, "hole": {"density_of_states": 0.61, "harmonic_mean": 0.33}}}, "notes_on_the_results": {"notes_with_values_in_HSE06_unless_they_name_another_method": ["In the search for starts this pair at -2 lay above its separated parts at every Fermi level, so there it isn't bound, and would last only while they can't move."]}, "run_times": ["HSE06 relaxation and search for lower electronic states in our DFT code, 3 runs (216 atoms): 20 to 24 s each on one H100.", "HSE06 in our DFT code: both charges' relaxations, the points of both curves, and the searches for lower electronic states (216 atoms): 209 s on one H100.", "HSE06 relaxation of the perfect supercell, and band edges in the primitive cell, in our DFT code (216 atoms): 9 s on one H200.", "HSE06 electron–phonon couplings with the band edges in our DFT code (216 atoms): 104 s on one H100.", "DD-r²SCAN in our DFT code: both charges' relaxations, the points of both curves, and the searches for lower electronic states (216 atoms): 231 s on one H100.", "DD-r²SCAN relaxation of the perfect supercell, and band edges in the primitive cell, in our DFT code (216 atoms): 15 s on one H200.", "HISS in our DFT code: both charges' relaxations, the points of both curves, and the searches for lower electronic states (216 atoms): 238 s on one H100.", "HISS relaxation of the perfect supercell, and band edges in the primitive cell, in our DFT code (216 atoms): 27 s on one H200.", "r²SCAN in our DFT code: both charges' relaxations, the points of both curves, and the searches for lower electronic states (216 atoms): 930 s on 32 vCPUs (AMD EPYC 9755).", "r²SCAN relaxation of the perfect supercell, and band edges in the primitive cell, in our DFT code (216 atoms): 27 s on 32 vCPUs (Intel Xeon)."]}